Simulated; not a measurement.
{"formula": "C4H7N2O3PZn", "space_group": "P2_12_12_1", "property": "electric field gradients and quadrupole couplings", "method": {"name": "r²SCAN+rVV10", "program": "dft", "known_error": "In our tests on 74 crystals, 83 quadrupole couplings of various elements lay typically 10% from the measured ones, and within 25% four times in five, though small ones can be far off."}, "notes": ["The gradients are for atoms at rest. Vzz is the tensor's principal value of largest size. A coupling is the size of eQVzz/h, for the isotope's tabulated quadrupole moment Q (Stone, IAEA, INDC(NDS)-0833, 2021). A site's number counts its element's sites in the structure's order.", "Our tests had no ²H, and no ¹⁴N in a molecule. Where water or a CH₃, NH₃ or NH₄ group turns, a measured coupling is an average, and can be far smaller.", "The remaining notes are on the crystal's structure and ground state.", "The gap in r²SCAN+rVV10 is typically 20 to 30% too narrow, by our tests."], "values": {"sites": {"Zn": {"Vzz_1e21_V_per_m2": -0.84, "asymmetry": 0.42, "isotope": "67Zn", "quadrupole_coupling_size_MHz": 2.47, "highest_NQR_line_MHz": 0.718}, "C1": {"Vzz_1e21_V_per_m2": -1.94, "asymmetry": 0.08}, "C2": {"Vzz_1e21_V_per_m2": 3.89, "asymmetry": 0.07}, "C3": {"Vzz_1e21_V_per_m2": -2.19, "asymmetry": 0.06}, "C4": {"Vzz_1e21_V_per_m2": -2.39, "asymmetry": 0.54}, "P": {"Vzz_1e21_V_per_m2": -0.62, "asymmetry": 0.53}, "O1": {"Vzz_1e21_V_per_m2": 8.57, "asymmetry": 0.43, "isotope": "17O", "quadrupole_coupling_size_MHz": 5.3, "highest_NQR_line_MHz": 1.54}, "O2": {"Vzz_1e21_V_per_m2": 8.56, "asymmetry": 0.24, "isotope": "17O", "quadrupole_coupling_size_MHz": 5.3, "highest_NQR_line_MHz": 1.57}, "O3": {"Vzz_1e21_V_per_m2": 8.46, "asymmetry": 0.55, "isotope": "17O", "quadrupole_coupling_size_MHz": 5.24, "highest_NQR_line_MHz": 1.49}, "N1": {"Vzz_1e21_V_per_m2": -4.33, "asymmetry": 0.08, "Vzz_axis": "at 90° to its shortest bond (to C)", "isotope": "14N", "quadrupole_coupling_size_MHz": 2.14, "highest_NQR_line_MHz": 1.65}, "N2": {"Vzz_1e21_V_per_m2": -4.47, "asymmetry": 0.68, "Vzz_axis": "at 52° to its shortest bond (to C)", "isotope": "14N", "quadrupole_coupling_size_MHz": 2.21, "highest_NQR_line_MHz": 2.03}, "H1": {"Vzz_1e21_V_per_m2": 2.96, "asymmetry": 0.08, "isotope": "2H", "quadrupole_coupling_size_MHz": 0.205, "highest_NQR_line_MHz": 0.158}, "H2": {"Vzz_1e21_V_per_m2": 2.71, "asymmetry": 0.1, "isotope": "2H", "quadrupole_coupling_size_MHz": 0.187, "highest_NQR_line_MHz": 0.145}, "H3": {"Vzz_1e21_V_per_m2": 2.83, "asymmetry": 0.09, "isotope": "2H", "quadrupole_coupling_size_MHz": 0.196, "highest_NQR_line_MHz": 0.151}, "H4": {"Vzz_1e21_V_per_m2": 2.74, "asymmetry": 0.09, "isotope": "2H", "quadrupole_coupling_size_MHz": 0.19, "highest_NQR_line_MHz": 0.146}, "H5": {"Vzz_1e21_V_per_m2": 1.69, "asymmetry": 0.01, "isotope": "2H", "quadrupole_coupling_size_MHz": 0.117, "highest_NQR_line_MHz": 0.088}, "H6": {"Vzz_1e21_V_per_m2": 2.89, "asymmetry": 0.12, "isotope": "2H", "quadrupole_coupling_size_MHz": 0.199, "highest_NQR_line_MHz": 0.155}, "H7": {"Vzz_1e21_V_per_m2": 2.76, "asymmetry": 0.09, "isotope": "2H", "quadrupole_coupling_size_MHz": 0.19, "highest_NQR_line_MHz": 0.147}}}, "structure": {"cell": {"a": 5.16, "b": 9.601, "c": 14.246}, "sites": [["Zn", "4a", 0.0404, 0.1113, 0.0781], ["C", "4a", 0.0056, 0.8148, 0.147], ["C", "4a", 0.0435, 0.5602, 0.1783], ["C", "4a", 0.1346, 0.1462, 0.5734], ["C", "4a", 0.1396, 0.285, 0.5946], ["P", "4a", 0.0361, 0.2283, 0.8694], ["O", "4a", 0.0919, 0.1176, 0.9435], ["O", "4a", 0.1834, 0.3645, 0.8849], ["O", "4a", 0.252, 0.7557, 0.6466], ["N", "4a", 0.131, 0.6928, 0.1411], ["N", "4a", 0.1425, 0.9152, 0.1064], ["H", "4a", -0.013, 0.0852, 0.5392], ["H", "4a", 0.0193, 0.4846, 0.122], ["H", "4a", 0.007, 0.3696, 0.5811], ["H", "4a", 0.1399, 0.0765, 0.2856], ["H", "4a", 0.1246, 0.1688, 0.7849], ["H", "4a", 0.1791, 0.326, 0.3186], ["H", "4a", 0.1867, 0.5223, 0.2283]], "relaxed_in": "r²SCAN+rVV10", "starting_structure": "a measured one from the Crystallography Open Database"}, "ground_state": {"method": "r²SCAN+rVV10", "program": "dft", "energy_above_hull_meV_per_atom": 167, "magnetic_order": "none"}, "notes_on_the_results": {"notes": ["By Löwdin's projections, N1's p orbital along the axis of Vzz holds 1.44 electrons, and the two across it 1.20 each on average; N2's p orbital along the axis of Vzz holds 1.55 electrons, and the two across it 1.25 each on average. These counts move charge from anions to cations, so they compare only between sites with like neighbours, and to about 0.03 electron. In our tests such counts followed large changes of a gradient, but not always those of about 10%."]}, "run_times": {"this_property": ["r²SCAN+rVV10 single point with electric field gradients (72 atoms, 60 k-points): 36 s on 16 vCPUs (AMD EPYC).", "r²SCAN+rVV10 single point (72 atoms, 60 k-points): 59 s on 16 vCPUs (AMD EPYC).", "Together these used 25 vCPU-minutes."]}}